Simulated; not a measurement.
{"formula": "Mg4Ta2O9", "space_group": "P-3c1", "property": "the optical frequencies, with the atoms that move in each", "method": {"name": "lattice dynamics at Γ, starting from the crystal as relaxed in r²SCAN+D4", "program": "our DFT code", "run_in": "r²SCAN+D4", "as_run": ["Our DFT code calculated the vibrations at Γ from displacements in r²SCAN+D4, for the relaxed crystal."], "in_general": "The harmonic frequencies at the zone centre of the primitive cell are calculated in the ground state's own method and magnetic order, for a metal or an insulator. They leave out the longitudinal shift, anharmonicity and the rest of the zone, so they can't show that a crystal is stable. Against 15 or more crystals' measurements, r²SCAN's and HSE06's highest frequency was typically 2 or 3% off, more if soft. Our DFT code gives the force constants, or VASP the forces on displaced atoms, from which our own scripts take them. The scripts impose the crystal's symmetry and the acoustic sum rule, and find the modes."}, "notes": ["Our DFT code calculated the vibrations at Γ from displacements in r²SCAN+D4, for the relaxed crystal."], "structure": {"cell": {"a": 5.145, "c": 13.996}, "sites": [["Mg", "4d", "1/3", "2/3", 0.0162], ["Mg", "4d", "1/3", "2/3", 0.3094], ["Ta", "4c", 0, 0, 0.1425], ["O", "6f", 0.2888, 0, 0.25], ["O", "12g", 0.0286, 0.3472, 0.9154]], "relaxed_in": "r²SCAN+D4", "starting_structure": "a measured one from the Crystallography Open Database"}, "values": {"lowest_optical_vibration_at_Γ_in_cm⁻¹": 77, "highest_vibration_at_Γ_without_the_longitudinal_shift_in_cm⁻¹": 822}, "notes_on_the_results": {"notes": ["Optical vibrations at Γ in cm⁻¹, each with the element that has the largest share of its kinetic energy: 77 (×2, 71% Ta), 83 (×2, 67% Ta), 119 (×2, 89% Ta), 121 (85% Ta), 192 (69% Ta), 196 (58% Mg), 201 (61% Ta), 217 (62% Mg), 221 (×2, 54% O), 223 (88% Mg), 240 (×2, 48% Mg), 254 (61% Mg), 259 (×2, 89% O), 268 (×2, 86% O), 281 (85% Mg), 295 (75% O), 305 (×2, 59% O), 309 (×2, 55% Mg), 312 (×2, 49% O), 323 (×2, 51% Mg), 327 (84% Mg), 330 (×2, 57% O), 334 (68% Mg), 341 (×2, 57% O), 357 (70% Mg), 366 (×2, 83% Mg), 366 (×2, 78% Mg), 368 (88% O), 381 (85% O), 385 (×2, 68% Mg), 388 (×2, 81% O), 396 (97% O), 400 (80% O), 406 (×2, 57% O), 417 (84% O), 421 (×2, 77% O), 424 (×2, 69% O), 436 (×2, 80% O), 442 (98% O), 462 (95% O), 476 (97% O), 486 (×2, 95% O), 488 (×2, 95% O), 518 (67% O), 586 (×2, 96% O), 586 (×2, 96% O), 620 (79% O), 628 (×2, 94% O), 631 (×2, 93% O), 640 (97% O), 646 (94% O), 679 (×2, 95% O), 680 (×2, 94% O), 703 (86% O), 769 (99% O), 816 (93% O), 818 (96% O), 822 (97% O). In a polar crystal these are the transverse frequencies.", "Each element's frequency in cm⁻¹, if one of its atoms moved in every primitive cell, all in step, with the other atoms held, as a root mean square over sites and directions: Mg 339, Ta 233 and O 499. The root mean square of all the frequencies at Γ, with the three acoustic ones as zero, is 433 cm⁻¹."]}, "run_times": {"this_calculation": ["Our DFT code, r²SCAN+D4 finite-difference Γ-point phonons with their ground state (30 atoms, 36 k-points): 5.7 min on 16 vCPUs (Intel Xeon)."]}}